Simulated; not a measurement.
{"formula": "La4Fe3Al16", "space_group": "P4/mmm", "property": "relaxed structure and formation energy", "method": {"name": "r²SCAN", "program": "dft", "known_error": "On magnetic metals in our tests, it missed measured formation enthalpies by 0.08 eV per atom and volumes by 2% on average. Its competing phases and elements may have used any of our builds. Put on one zero, their energies agreed within 0.13 meV per atom in nine of ten, but about one magnetic run in fifty ended in another state."}, "notes": ["A learned potential took the relaxation's first steps, and DFT finished it. No distortion of lower symmetry was looked for, except any that an order of spins or orbitals brings, so the crystal may be unstable against one.", "The hull is built from a list of measured and predicted phases of these elements, in the same method. Most of those were relaxed by a learned potential and then loosely by DFT, which in a few left the potential's cell as it was.", "In our tests the cohesive energies of 22 transition metals missed by 0.4 eV per atom on average, and a compound carries its elements' errors in proportion.", "The states at the Fermi level are averaged over about 0.1 eV.", "A label such as Fe1 counts that element's sites, in the structure's order.", "The formation energy is relative to double hcp La, ferromagnetic bcc Fe and fcc Al.", "Our list of phases has no other structure of this formula, so none was compared.", "r²SCAN puts the magnetic metals Cr, Fe and Co too low in energy beside many of their compounds, so one that has been made can seem unstable, most of all where that element is among its competing phases. In our tests, the formation energies of CoSb, Co₂P, Zr₂Co, HfCo₂, FeGe, FeSi and Cr₃Si lay about 0.1 to 0.2 eV per atom above measured ones, but those of Pt's alloys with Cr or Fe (CrPt₃, FePt, FePt₃ and Fe₃Pt) lay about as far below.", "r²SCAN can give a metal moments that are too large, or that the real one lacks, and can choose the wrong order."], "caution": "Some of these results are doubtful; see the notes after them.", "values": {"formation_energy_eV_per_atom": -0.311, "energy_above_hull_meV_per_atom": 105, "cohesive_energy_eV_per_atom": 4.1, "band_gap_eV": 0.0, "states_at_fermi_level_per_eV_per_atom": 0.31, "unenhanced_sommerfeld_coefficient_mJ_per_K2_per_mol_of_atoms": 0.73, "density_g_per_cm3": 4.28, "volume_Å3_per_atom": 19.47, "magnetic_order": "antiferromagnetic", "kind_of_order_is_decided_in_this_method": true, "net_moment_μB_per_formula_unit": 0.0, "dimensions_of_bonding": 3, "is_polar": false, "nearest_neighbours_Å": {"Fe–Al": 2.48, "Al–Al": 2.6, "La–Al": 3.11}, "neighbours": {"La": "12 Al at 3.11 to 3.15 Å", "Fe1": "6 Al (4 at 2.48 and 2 at 2.54 Å) [octahedron]", "Fe2": "8 Al at 2.56 Å [cube]", "Al1 and Al3": "1 Fe at 2.48 to 2.54 Å, 4 Al at 2.72 to 2.96 Å and 4 La at 3.13 to 3.14 Å", "Al2": "8 Al (4 at 2.96 and 4 at 3.14 Å) and 4 La at 3.11 Å [cuboctahedron]", "Al4": "2 Fe at 2.56 Å, 7 Al (1 at 2.60 and 6 at 2.92 to 3.14 Å) and 2 La at 3.15 Å"}, "shortest_distances_of_other_pairs_Å": {"La–Fe": 3.56}, "lowest_mixture_of_other_formulas": [{"formula": "LaAl3", "space_group": "P6_3/mmc", "share_of_atoms": 0.556, "formation_energy_eV_per_atom": -0.481, "structure_is_from": "the Materials Project"}, {"formula": "LaFe4Al8", "space_group": "I4/mmm", "share_of_atoms": 0.396, "formation_energy_eV_per_atom": -0.335, "structure_is_from": "the Materials Project"}, {"formula": "LaFe2Al8", "space_group": "Pbam", "share_of_atoms": 0.048, "formation_energy_eV_per_atom": -0.352, "structure_is_from": "the Materials Project"}], "energy_above_that_mixture_meV_per_atom": 105}, "structure": {"cell": {"a": 6.224, "c": 11.561}, "sites": [["La", "4i", 0, 0.5, 0.1922], ["Fe", "1a", 0, 0, 0], ["Fe", "2e", 0, 0.5, 0.5], ["Al", "2g", 0, 0, 0.2201], ["Al", "2h", 0.5, 0.5, 0.1949], ["Al", "4j", 0.2813, 0.2813, 0], ["Al", "8r", 0.248, 0.248, 0.3877]], "relaxed_in": "r²SCAN", "before_relaxation": {"source": "a guess, made by putting other elements into a known structure and scaling its cell", "space_group": "P4/mmm", "cell": {"a": 6.188, "c": 11.522}, "sites": [["La", "4i", 0, 0.5, 0.1966], ["Fe", "1a", 0, 0, 0], ["Fe", "2e", 0, 0.5, 0.5], ["Al", "2g", 0, 0, 0.2105], ["Al", "2h", 0.5, 0.5, 0.1954], ["Al", "4j", 0.2723, 0.2723, 0], ["Al", "8r", 0.2502, 0.2502, 0.385]]}}, "notes_on_the_results": {"notes": ["In its magnetic order, a distortion shifts atoms by up to 0.01 Å, which is averaged out in the structure that is given."]}, "run_times": {"relaxation_and_ground_state": ["The learned potential PET-OMat, first guess at the structure, which DFT may not use (23 atoms): 11 s on 4 vCPUs (AMD EPYC).", "r²SCAN single point, 2 runs (23 atoms): 16 s (100 k-points, light settings) and 26 s (32 k-points, spin-polarised) on 4 vCPUs (AMD EPYC).", "r²SCAN single point, 17 runs (spin-polarised): from 11 s (23 atoms, 100 k-points, light settings) to 48 s (46 atoms, 128 k-points) on 16 vCPUs (AMD EPYC), summing to 6.0 min.", "r²SCAN relaxation, 3 runs (spin-polarised, 5 steps): from 19 s (23 atoms, 100 k-points) to 72 s (46 atoms, 50 k-points) on 16 vCPUs (AMD EPYC), summing to 2.1 min.", "r²SCAN single point with band energies (46 atoms, 128 k-points, bands at 40 k-points, spin-polarised): 1.9 min on 16 vCPUs (AMD EPYC).", "Together these used 2.7 vCPU-hours."]}}